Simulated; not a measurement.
{"formula": "Ru", "space_group": "P6_3/mmc", "property": "relaxed structure and ground state", "method": {"name": "revPBE+D3", "program": "dft", "in_general": "The crystal is relaxed with density functional theory in a plane-wave PAW code, using revPBE+D3, with spin. That is revPBE, a GGA functional, with the D3(BJ) correction for dispersion forces. DFT starts from a learned potential's guess (PET-MAD or PET-OMat) where that lies near the starting structure, and from the starting structure too where the guess goes far. A few collinear magnetic orders are tried wherever a moment survives, and the relaxation keeps the starting symmetry unless such an order lowers it. All this is at 0 K, for perfectly ordered crystals, without zero-point energy, spin–orbit coupling or a Hubbard U."}, "values": {"volume_Å3_per_atom": 13.29, "density_g_per_cm3": 12.63, "formation_energy_eV_per_atom": 0.0, "band_gap_eV": 0.0, "magnetic_order": "none"}, "structure": {"cell": {"a": 2.688, "c": 4.247}, "sites": [["Ru", "2c", "1/3", "2/3", 0.25]], "relaxed_in": "revPBE+D3", "starting_structure": "a measured one from the Crystallography Open Database", "before_relaxation": {"space_group": "P6_3/mmc", "cell": {"a": 2.706, "c": 4.282}, "sites": [["Ru", "2c", "1/3", "2/3", 0.25]]}}, "measured": ["Measured at an unlisted temperature: a = 2.706 Å and c = 4.282 Å (Zapiski Vserossijskogo Mineralogicheskogo Obshchestva 127, 41, 1998; COD 9017842). The relaxed volume is 2.1% smaller."], "notes_on_the_results": {"notes": ["Relaxed Ru: space group P6_3/mmc, 2 atoms in the primitive cell, 13.29 Å³ per atom, 12.63 g/cm³", "Neighbours: Ru has 12 Ru (6 at 2.63 and 6 at 2.69 Å) [anticuboctahedron].", "Formation energy: 0.000 eV per atom, from hcp Ru (space group P6_3/mmc).", "Magnetism: no moments. No lower state came from starting with parallel spins.", "Band gap (revPBE+D3): none, so it is a metal. The density of states at the Fermi level, averaged over about 0.1 eV, is 0.79 per eV per atom."]}, "run_times": {"this_calculation": ["revPBE+D3 single point, 3 runs (2 atoms): from 1 s (486 k-points, spin-polarised) to 3 s (2,560 k-points, spin-polarised, light settings) on 4 vCPUs (AMD EPYC), summing to 5 s.", "revPBE+D3 relaxation, 2 runs (2 atoms): 7 s (3,888 k-points, 5 steps) and 15 s (10,000 k-points, 4 steps) on 4 vCPUs.", "revPBE+D3 single point with band energies (2 atoms, 2,025 k-points, bands at 549 k-points): 4 s on 4 vCPUs (AMD EPYC).", "s-dftd3, D3 dispersion energies at several volumes (2 atoms): 2 s on 4 vCPUs (AMD EPYC).", "Together these used 2.2 vCPU-minutes."]}}